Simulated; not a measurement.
{"formula": "La2YAs3", "space_group": "I4/mmm", "property": "band gap", "method": {"name": "HSE06, without phonons or spin–orbit coupling", "program": "dft", "known_error": "In our tests HSE06 closed several narrow gaps, of up to 0.3 eV, and an optical one of 0.75 eV. A zero can also be false where the real crystal has a lower symmetry."}, "caution": "The crystal's structure or ground state is in some doubt; see the notes after the results.", "values": {"band_gap_eV": 0.0}, "structure": {"cell": {"a": 4.293, "c": 18.144}, "sites": [["La", "4e", 0, 0, 0.3347], ["Y", "2a", 0, 0, 0], ["As", "2b", 0, 0, 0.5], ["As", "4e", 0, 0, 0.1627]], "relaxed_in": "r²SCAN+rVV10", "starting_structure": "a calculated one from the Alexandria database"}, "ground_state": {"method": "r²SCAN+rVV10", "program": "dft", "energy_above_hull_meV_per_atom": 32, "band_gap_eV": 0.0, "magnetic_order": "none"}, "notes_on_the_results": {"notes": ["The valence and conduction bands overlap, by at least 0.15 eV.", "The remaining notes are on the crystal's structure and ground state.", "Another structure of this formula, one from OQMD in space group P-3m1, lies 20 meV per atom below the crystal.", "The ground state's bands, in r²SCAN+rVV10, touch or overlap only slightly, and that functional can close a real gap."]}, "run_times": {"this_property": ["HSE06 single point with band energies (6 atoms, 147 k-points, bands at 3 k-points): 17 s on 16 vCPUs (AMD EPYC)."]}}